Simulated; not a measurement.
{"material": "amorphous Ta₀.₆Ti₀.₄O₂.₃ on InGaAs₂", "family": "amorphous insulators on silicon, germanium and other cubic channels", "design": {"channel": "InGaAs2", "host": "Ta", "guest": "Ti", "share": 0.4, "nitrogen": 0}, "what": "one cell of amorphous Ta₀.₆Ti₀.₄O₂.₃", "formula": "Ta18Ti12O69", "method": "Quenched from the melt with the learned potential PET-MAD, which also gave the vibrations, and relaxed with its cell in r²SCAN (our DFT code). The gap with vibrations is from one snapshot, so its difference from the gap at rest is noisy. A gap is at Γ. It passes over one filled level for every 20 anions, and up to as many empty ones that are spread over fewer than ten atoms. The optical permittivity is from r²SCAN in VASP.", "check_against_measurements": {"summary": "This method failed its check, against internal photoemission from one group on 12 channels and photoemission from seven groups on silicon. Between channels, a change in the insulator's conduction edge over the channel's valence edge was 0.68 eV off (root mean square), where 0.5 was allowed and predicting no change gives 0.70. A change of insulator was 0.69 eV off for electrons, against 0.64, and 0.87 for holes, against 0.92. Without silica, both were about twice as far off as predicting no change. Against internal photoemission, the conduction edges of insulators other than silica lay 0.5 eV too low on silicon, on average, and 0.5 eV too high on germanium. Barriers for holes were 0.7 eV too high on average, and Al₂O₃'s and HfO₂'s on silicon 0.9 to 2.3 eV too high. Nine of the alloy channels weren't compared, SiGe among them. The channel's gap, which the barrier for electrons subtracts, is unchecked, as are the density, the permittivity and the bonds.", "properties": {}}, "caveats": ["By our own rule, a cell is partly crystallised if its cations' strongest Bragg peak is over half a perfect crystal's. Glassy ones have 0.15 to 0.4 of it, and some lie between.", "The hybrid's gaps of these glasses can miss those of real films by about 2 eV either way. Silica's is 9.9 eV against a measured 8.9 (Afanas'ev and Stesmans, 2000)."], "quench_ps": 14.1, "partly_crystallised": false, "density_g_cm3": 5.549, "optical_permittivity_zz": 4.115, "gap_ev": {"r2scan": 3.734, "hse06": 4.894, "dielectric_dependent_pbe0": 5.596, "dielectric_dependent_pbe0_with_vibrations": 5.306}, "cations": {"Ta": {"anions_around": 5.5, "median_bond_angstrom": 1.934}, "Ti": {"anions_around": 5.167, "median_bond_angstrom": 1.891}}, "largest_force_left_ev_angstrom": 0.044, "structure_from_learned_potential": {"lattice_angstrom": [[11.311, 0.0, 0.0], [0.0, 11.311, 0.0], [0.0, 0.0, 11.311]], "sites_fractional": [["O", 0.2455, 0.9203, 0.6556], ["Ta", 0.0123, 0.8957, 0.9193], ["Ta", 0.3107, 0.8495, 0.0346], ["O", 0.7871, 0.1884, 0.687], ["O", 0.4809, 0.877, 0.0798], ["O", 0.7085, 0.2055, 0.3331], ["O", 0.016, 0.3738, 0.2314], ["Ta", 0.7627, 0.2162, 0.5227], ["O", 0.607, 0.6504, 0.1519], ["O", 0.8164, 0.6221, 0.4423], ["Ti", 0.519, 0.7929, 0.4673], ["O", 0.1391, 0.3585, 0.9993], ["O", 0.6821, 0.3706, 0.1097], ["O", 0.336, 0.4183, 0.8225], ["O", 0.4866, 0.2317, 0.6455], ["Ta", 0.6872, 0.5268, 0.4768], ["O", 0.3194, 0.6235, 0.7626], ["O", 0.2577, 0.3149, 0.2385], ["Ti", 0.9204, 0.6531, 0.9264], ["O", 0.3535, 0.6713, 0.0106], ["O", 0.1472, 0.3239, 0.442], ["Ta", 0.3158, 0.3226, 0.3968], ["O", 0.3595, 0.0403, 0.2647], ["O", 0.8099, 0.0372, 0.2315], ["Ti", 0.4517, 0.0515, 0.1415], ["O", 0.9314, 0.2613, 0.8813], ["O", 0.3304, 0.168, 0.476], ["O", 0.3355, 0.02, 0.0336], ["Ti", 0.86, 0.9232, 0.14], ["O", 0.8358, 0.0616, 0.4602], ["Ta", 0.3936, 0.8646, 0.7227], ["O", 0.4562, 0.2271, 0.8836], ["O", 0.0529, 0.0629, 0.5577], ["O", 0.4624, 0.7582, 0.6197], ["O", 0.5571, 0.6064, 0.8514], ["O", 0.4214, 0.9414, 0.469], ["O", 0.0226, 0.1271, 0.3183], ["Ta", 0.4107, 0.5589, 0.9052], ["O", 0.6505, 0.8762, 0.4565], ["O", 0.3348, 0.4891, 0.4003], ["O", 0.6998, 0.5458, 0.6485], ["Ti", 0.8202, 0.1427, 0.8407], ["Ta", 0.0191, 0.4024, 0.8917], ["O", 0.5304, 0.2037, 0.1242], ["O", 0.013, 0.5403, 0.9957], ["Ti", 0.3702, 0.2704, 0.7469], ["Ta", 0.2176, 0.6098, 0.3827], ["O", 0.9741, 0.8695, 0.2472], ["Ti", 0.1529, 0.0466, 0.6826], ["O", 0.0538, 0.6597, 0.3618], ["O", 0.2448, 0.1709, 0.7301], ["Ta", 0.2402, 0.5013, 0.6797], ["O", 0.3022, 0.7419, 0.4145], ["O", 0.3199, 0.3793, 0.6032], ["Ti", 0.153, 0.4108, 0.1581], ["O", 0.9232, 0.8444, 0.4622], ["O", 0.7665, 0.5646, 0.9915], ["O", 0.2694, 0.8273, 0.1964], ["O", 0.3154, 0.8402, 0.8641], ["O", 0.8575, 0.6076, 0.2145], ["Ti", 0.0182, 0.2801, 0.3636], ["Ta", 0.9085, 0.7292, 0.3399], ["O", 0.1754, 0.5753, 0.5474], ["Ti", 0.6131, 0.3006, 0.2588], ["O", 0.7679, 0.713, 0.8287], ["Ta", 0.4622, 0.0952, 0.5459], ["O", 0.2, 0.5502, 0.219], ["Ti", 0.7072, 0.0093, 0.3597], ["Ta", 0.7144, 0.5349, 0.8111], ["O", 0.161, 0.9359, 0.3931], ["Ta", 0.5725, 0.2943, 0.9765], ["Ta", 0.5972, 0.8177, 0.1893], ["Ta", 0.0044, 0.9898, 0.4156], ["O", 0.4557, 0.0157, 0.6931], ["O", 0.6984, 0.1745, 0.9288], ["O", 0.5498, 0.8614, 0.8236], ["O", 0.4764, 0.4366, 0.0036], ["Ta", 0.6994, 0.856, 0.878], ["O", 0.4822, 0.7921, 0.303], ["O", 0.5878, 0.9915, 0.2407], ["Ti", 0.3045, 0.8992, 0.3369], ["O", 0.7031, 0.8788, 0.0438], ["O", 0.6753, 0.3575, 0.5215], ["O", 0.6776, 0.4578, 0.3101], ["O", 0.4794, 0.3023, 0.3461], ["Ta", 0.7258, 0.5361, 0.1506], ["O", 0.6193, 0.1018, 0.4922], ["O", 0.5641, 0.6269, 0.4556], ["O", 0.7974, 0.972, 0.8163], ["O", 0.9087, 0.7836, 0.0223], ["O", 0.0516, 0.0096, 0.8017], ["O", 0.1064, 0.4334, 0.7547], ["O", 0.1413, 0.8776, 0.0113], ["O", 0.8989, 0.2963, 0.4721], ["O", 0.8862, 0.5057, 0.8163], ["O", 0.7552, 0.8195, 0.2605], ["O", 0.0105, 0.7482, 0.8312], ["O", 0.9212, 0.0087, 0.0113], ["O", 0.6572, 0.3876, 0.8532]]}, "structure_after_r2scan": {"lattice_angstrom": [[11.554, -0.164, -0.223], [-0.164, 11.172, -0.168], [-0.223, -0.168, 11.451]], "sites_fractional": [["O", 0.2617, 0.9168, 0.6792], ["Ta", 0.0124, 0.9141, 0.9223], ["Ta", 0.307, 0.8414, 0.0332], ["O", 0.7761, 0.1866, 0.6729], ["O", 0.478, 0.8776, 0.0864], ["O", 0.7203, 0.2223, 0.3274], ["O", 0.0106, 0.3543, 0.2292], ["Ta", 0.7685, 0.2177, 0.5079], ["O", 0.6045, 0.6515, 0.1434], ["O", 0.812, 0.6195, 0.4496], ["Ti", 0.5157, 0.789, 0.4719], ["O", 0.1114, 0.37, 0.9999], ["O", 0.6821, 0.3692, 0.1064], ["O", 0.3268, 0.4133, 0.829], ["O", 0.4909, 0.2415, 0.6376], ["Ta", 0.6795, 0.5284, 0.4754], ["O", 0.3171, 0.6212, 0.7687], ["O", 0.259, 0.2982, 0.222], ["Ti", 0.911, 0.6682, 0.898], ["O", 0.3426, 0.6614, 0.0166], ["O", 0.1575, 0.3215, 0.4285], ["Ta", 0.3218, 0.3132, 0.3768], ["O", 0.3655, 0.0379, 0.2696], ["O", 0.8108, 0.0335, 0.2346], ["Ti", 0.4504, 0.048, 0.1464], ["O", 0.9117, 0.2749, 0.8746], ["O", 0.3397, 0.1697, 0.467], ["O", 0.3294, 0.0155, 0.0424], ["Ti", 0.8654, 0.9218, 0.1479], ["O", 0.8373, 0.0579, 0.4569], ["Ta", 0.4183, 0.8751, 0.7312], ["O", 0.4507, 0.2223, 0.8757], ["O", 0.0624, 0.0479, 0.5685], ["O", 0.4677, 0.7614, 0.6271], ["O", 0.548, 0.6096, 0.8567], ["O", 0.4189, 0.9384, 0.4709], ["O", 0.0232, 0.1172, 0.3289], ["Ta", 0.4058, 0.556, 0.9097], ["O", 0.6461, 0.8701, 0.4715], ["O", 0.3343, 0.4814, 0.3987], ["O", 0.6775, 0.5451, 0.6478], ["Ti", 0.8038, 0.1588, 0.827], ["Ta", 0.005, 0.4193, 0.8823], ["O", 0.5316, 0.1996, 0.117], ["O", 0.0133, 0.5701, 0.9681], ["Ti", 0.3758, 0.2748, 0.7369], ["Ta", 0.2139, 0.5964, 0.3883], ["O", 0.9677, 0.8546, 0.2578], ["Ti", 0.1641, 0.0377, 0.6941], ["O", 0.0493, 0.6452, 0.3724], ["O", 0.2545, 0.1699, 0.7172], ["Ta", 0.2358, 0.4969, 0.6857], ["O", 0.2985, 0.7341, 0.4088], ["O", 0.3221, 0.3837, 0.6113], ["Ti", 0.1432, 0.393, 0.1599], ["O", 0.9293, 0.8392, 0.4725], ["O", 0.7618, 0.5664, 0.9882], ["O", 0.2709, 0.8266, 0.1937], ["O", 0.3635, 0.8384, 0.876], ["O", 0.8501, 0.6124, 0.2164], ["Ti", 0.0201, 0.2741, 0.3669], ["Ta", 0.9109, 0.7176, 0.3508], ["O", 0.1792, 0.5681, 0.5499], ["Ti", 0.6174, 0.3046, 0.2541], ["O", 0.7536, 0.718, 0.8242], ["Ta", 0.4721, 0.1003, 0.5375], ["O", 0.1854, 0.5363, 0.2256], ["Ti", 0.7141, 0.9873, 0.362], ["Ta", 0.6953, 0.5387, 0.8089], ["O", 0.1637, 0.9308, 0.3919], ["Ta", 0.5663, 0.2901, 0.9726], ["Ta", 0.591, 0.8168, 0.1937], ["Ta", 0.0132, 0.9801, 0.4233], ["O", 0.4736, 0.0256, 0.6848], ["O", 0.686, 0.1755, 0.9182], ["O", 0.5797, 0.89, 0.8264], ["O", 0.4789, 0.435, 0.0028], ["Ta", 0.7194, 0.8673, 0.8953], ["O", 0.4814, 0.7905, 0.3048], ["O", 0.5904, 0.9927, 0.2501], ["Ti", 0.3053, 0.8961, 0.3375], ["O", 0.7014, 0.8854, 0.0587], ["O", 0.6839, 0.3596, 0.5117], ["O", 0.6702, 0.4668, 0.3039], ["O", 0.4818, 0.3009, 0.3339], ["Ta", 0.7206, 0.5388, 0.1413], ["O", 0.6221, 0.1039, 0.4782], ["O", 0.5558, 0.6238, 0.4541], ["O", 0.8278, 0.9869, 0.8467], ["O", 0.8875, 0.8013, 0.9984], ["O", 0.0704, 0.0272, 0.8188], ["O", 0.0969, 0.4339, 0.7534], ["O", 0.1467, 0.8535, 0.9859], ["O", 0.9108, 0.2952, 0.4782], ["O", 0.8682, 0.5131, 0.8066], ["O", 0.7441, 0.8244, 0.2804], ["O", 0.9916, 0.7731, 0.8145], ["O", 0.9628, 0.0068, 0.0529], ["O", 0.6424, 0.3888, 0.8505]]}, "run_times": ["r²SCAN and HSE06 on the channel's crystal in our DFT code (8 atoms): 279 s on 16 vCPUs (AMD EPYC).", "melt, quench and vibrations of the glass with PET-MAD, 6 runs (99 atoms): 1,526 to 2,087 s each on 4 vCPUs (AMD EPYC).", "r²SCAN relaxation of the glass in our DFT code, 6 runs (99 atoms): 142 to 1,364 s each on 16 vCPUs (AMD EPYC, Intel Xeon).", "levels of the glass in our DFT code, once with HSE06 and twice with dielectric-dependent PBE0, 6 runs (99 atoms): 264 to 452 s each on 16 vCPUs (AMD EPYC, Intel Xeon).", "melt and quench of the insulator on the channel with PET-MAD, 10 runs (232 atoms): 545 to 1,376 s each on 16 vCPUs (AMD EPYC, Intel Xeon).", "r²SCAN relaxation of the stack in our DFT code, 10 runs (232 atoms): 295 to 600 s each on 16 vCPUs (AMD EPYC, Intel Xeon)."]}